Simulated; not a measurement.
{"formula": "Mg2Rh", "space_group": "I4/mmm", "property": "thermal expansion", "method": {"name": "the quasi-harmonic approximation to first order (Grüneisen's relation), by finite displacements in r²SCAN", "program": "The DFT code for the forces and stresses, with our own scripts for the phonons and their sums", "known_error": "In our test of r²SCAN on 24 metals, mostly elements, the mean coefficient near 300 K was typically 10% from the measured one, and nine in ten were within 27%, while along an axis r²SCAN and PBEsol differed by up to 7 × 10⁻⁶/K in seven metals, and by 17 in a layered one."}, "notes": ["The phonons are frozen waves at 3 special wavevectors, in supercells of up to 12 atoms, with the crystal pulled and pushed by up to 0.8%.", "The modes and the stiffness are kept as at 0 K, so above 300 K a real crystal's coefficient usually rises further than these do.", "The full quasi-harmonic approximation, which lets the crystal soften as it swells and here, as a simplification, takes each frequency as a straight line in the strain, is no surer than the first order.", "In our test, a finer set of wavevectors typically moved the Grüneisen parameter of a group of modes by under 0.1, but by up to 0.4, and its mean frequency by up to 6%.", "The listed modes are at the volume of 0 K, and their Grüneisen parameters are for pressure from all sides. A single mode's is less sure than a group's, above all at a low frequency.", "In a metal the axes are much less sure than their mean.", "Left out are defects, melting and other changes of phase, and any anharmonicity beyond the modes' shift with strain.", "A mean coefficient is over the directions, and at one temperature unless a range is named. The bulk moduli are Reuss's bound. Those at 0 and 300 K are the static lattice's at those temperatures' volumes, so they have only the softening that comes from swelling. The modes are grouped by frequency, and their Grüneisen parameters are weighted by heat capacity. Those, the thermal pressures and any compliances are at the volume of 0 K with zero-point motion, and the mean coefficient is the thermal pressure over three times the modulus there.", "Wavevectors q are in the reciprocal axes of the conventional cell."], "caution": "Some of these results are doubtful; see the notes after them.", "structure": {"cell": {"a": 3.184, "c": 9.988}, "sites": [["Mg", "4e", 0, 0, 0.3563], ["Rh", "2a", 0, 0, 0]], "relaxed_in": "r²SCAN", "starting_structure": "a calculated one from the Materials Project"}, "values": {"mean_linear_expansion_at_300_K_1e-6_per_K": 11.3, "expansion_by_axis_at_300_K_1e-6_per_K": {"a": 14.2, "b": 14.2, "c": 5.3}, "thermal_pressure_by_axis_at_300_K_MPa_per_K": {"a": 3.3, "b": 3.3, "c": 1.9}, "compliances_at_0_K_per_TPa": {"S11 + S12": 8.39, "S13": -7.31, "S33": 29.0}, "mean_linear_expansion_by_temperature_1e-6_per_K": {"100 K": 5.4, "200 K": 9.9, "300 K": 11.3, "400 K": 11.9, "500 K": 12.2, "700 K": 12.5, "1000 K": 12.8, "1300 K": null}, "mean_linear_expansion_from_300_to_1000_K_1e-6_per_K": 12.3, "fully_quasi_harmonic_expansion_at_300_K_1e-6_per_K": 11.8, "electrons_part_of_expansion_1e-6_per_K": 0.1, "mean_gruneisen_parameter_at_300_K": 0.91, "mean_frequency_by_third_of_the_modes_cm-1": {"lowest": 111, "middle": 230, "highest": 285}, "gruneisen_parameter_by_third_of_the_modes": {"lowest": 0.7, "middle": 0.6, "highest": 1.5}, "part_of_mean_expansion_by_third_of_the_modes_1e-6_per_K": {"lowest": 2.9, "middle": 2.6, "highest": 5.7}, "thermal_pressure_at_300_K_MPa_per_K": 2.0, "zero_point_swelling_percent_of_volume": 0.63, "volume_at_300_K_Å3_per_atom": 17.09, "density_at_300_K_g_per_cm3": 4.91, "static_bulk_modulus_GPa": 62, "bulk_modulus_at_0_K_GPa": 60, "bulk_modulus_at_300_K_GPa": 58, "heat_capacity_at_constant_pressure_at_300_K_J_per_K_mol_atoms": 23.2, "specific_heat_at_300_K_J_per_g_K": 0.459, "electrons_part_of_heat_capacity_J_per_K_mol_atoms": 0.2, "calculated_wavevectors": [{"at": "q = (1/4, 1/4, 1/2)", "percent_of_zone": 50.0, "modes_as_cm-1_and_gruneisen_parameter": [[87, 0.6], [105, 0.6], [143, 0.9], [200, 0.42], [237, 0.61], [248, 0.98], [269, 1.37], [283, 1.48], [308, 1.48]]}, {"at": "q = (1/4, 1/4, 0)", "percent_of_zone": 25.0, "modes_as_cm-1_and_gruneisen_parameter": [[88, -0.4], [101, 0.3], [146, 0.9], [176, 0.14], [252, 0.72], [256, 0.93], [257, 1.28], [273, 1.58], [313, 1.59]]}, {"at": "q = (1/4, 1/4, 1)", "percent_of_zone": 25.0, "modes_as_cm-1_and_gruneisen_parameter": [[63, 0.3], [120, 1.4], [142, 1.0], [225, 0.31], [238, 1.07], [241, 0.49], [268, 1.68], [288, 1.46], [301, 1.4]]}]}, "ground_state": {"method": "r²SCAN", "program": "dft", "energy_above_hull_meV_per_atom": 0, "magnetic_order": "none"}, "notes_on_the_results": {"notes": ["The wavevectors were chosen by the learned potentials PET-OMAD and PET-MAD, which give 11.4 and 13.5 × 10⁻⁶/K for the mean coefficient at 300 K, on structures that the potentials relaxed and DFT didn't. In our tests such a set typically missed a denser one's mean coefficient by 1%, and one time in ten by 4%, and an axis by three times as much.", "By 1300 K its length along an axis has changed by over 1.7%, beyond which this first-order theory isn't trusted. At face value, and if the crystal stays solid, its mean coefficient is 12.9 × 10⁻⁶/K at 1300 K, which isn't counted as a result.", "Modes with a negative Grüneisen parameter cancel 1% of what the rest adds to the mean coefficient.", "In DFT the crystal has no imaginary mode at the wavevectors that were calculated for these numbers, near the volume that zero-point motion gives it. The electrons are smeared by 0.25 eV, which can hide an instability that comes from states near the Fermi level. The crystal is stable throughout the zone in the learned potentials PET-OMAD, PET-MAD and PET-OMat, on structures that the potentials relaxed and DFT didn't.", "A separate calculation of its harmonic spectrum, by frozen waves, found no imaginary mode at its own wavevectors."]}, "run_times": {"this_property": ["The learned potential PET-OMAD, relaxation, and quasi-harmonic phonons in supercells (3-atom unit cell): 49 s on 4 vCPUs (AMD EPYC).", "The learned potential PET-MAD, relaxation, and quasi-harmonic phonons in supercells (3-atom unit cell): 72 s on 4 vCPUs (AMD EPYC).", "The learned potential PET-OMat, relaxation, and quasi-harmonic phonons in supercells (3-atom unit cell): 50 s on 4 vCPUs (AMD EPYC).", "r²SCAN single point, 12 runs (3 atoms, 2,700 k-points): 6 to 22 s each on 4 vCPUs, summing to 1.9 min.", "r²SCAN single point, 28 runs (12 atoms): from 7 s to 32 s (both of those: 144 k-points) on 16 vCPUs, summing to 8.8 min.", "Together these used 2.7 vCPU-hours."]}}